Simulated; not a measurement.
{"formula": "Ba2BiIrO6", "space_group": "Fm-3m", "property": "Mössbauer parameters", "of": {"nucleus": "193Ir"}, "method": {"name": "r²SCAN", "program": "dft", "known_error": "In our tests its isomer shifts missed 7 measured ones by 0.12 mm/s on average, of a range of 2.5, but none was in an alloy."}, "notes": ["The parameters are for atoms at rest. They are calculated with harder PAW data than usual. Velocities are for the γ ray of 73 keV.", "The hyperfine field rests on the calculated magnetic order, leaves out its orbital and dipolar parts, which can be as large, and isn't given as a value. It has hardly been tested at this nucleus, and may be several times off.", "The isomer shift is against Ir metal, from the density at the nucleus by a straight line that is fitted to the measured shifts of 7 sites. So few sites make the known error itself unsure, and five of them are complex ions, which we calculated in salts of our own choice.", "The values leave out spin–orbit coupling.", "The remaining notes are on the crystal's structure and ground state.", "Without a U, r²SCAN can turn an insulating oxide or halide with moments into a metal.", "The magnetic orders were compared without spin–orbit coupling, which is strong on Ir, and can change which is lowest.", "r²SCAN can give a metal moments that are too large, or that the real one lacks, and can choose the wrong order."], "caution": "The crystal's structure or ground state is in some doubt; see the notes after the results.", "values": {"sites": {"Ir": {"isomer_shift_mm_per_s": -0.21, "quadrupole_splitting_mm_per_s": 0, "contact_hyperfine_field_T": null}}}, "structure": {"cell": {"a": 8.498}, "sites": [["Ba", "8c", 0.25, 0.25, 0.25], ["Bi", "4a", 0, 0, 0], ["Ir", "4b", 0.5, 0.5, 0.5], ["O", "24e", 0.2683, 0, 0]], "relaxed_in": "r²SCAN", "starting_structure": "a calculated one from the Materials Project"}, "ground_state": {"method": "r²SCAN", "program": "dft", "energy_above_hull_meV_per_atom": 26, "magnetic_order": "ferromagnetic"}, "notes_on_the_results": {"notes": ["At Ir the calculation gives a contact hyperfine field of −64.6 T, counted as positive along the crystal's net spin moment.", "By Löwdin's projections, Ir's d orbitals hold 6.77 electrons. These counts move charge from anions to cations, so they compare only between sites with like neighbours, and to about 0.03 electron.", "The remaining notes are on the crystal's structure and ground state.", "Another structure of this formula, one from the Materials Project in space group P-1, lies 5 meV per atom below the crystal.", "The Ir ions lie on a symmetry axis and, by a rough count from the net moment, may have their d level partly filled. Uniform strains that split it led to no clearly lower state, but no run started from a Jahn–Teller distortion that alternates from ion to ion. So r²SCAN could have missed a gap that needs such a distortion, or an order of the orbitals or charges.", "Spin–orbit coupling takes the ground state's density of states at the Fermi level from 0.41 to 0.18 per eV per atom."]}, "run_times": {"this_property": ["r²SCAN single point with electric field gradients, 2 runs (10 atoms, spin-polarised, 800 eV cutoff): 31 s (11×11×11 k-mesh) and 43 s (14×14×14 k-mesh) on 16 vCPUs (AMD EPYC).", "r²SCAN single point (10 atoms, 8×8×8 k-mesh, spin-polarised): 25 s on 4 vCPUs (AMD EPYC).", "Together these used 21 vCPU-minutes."]}}